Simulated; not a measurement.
{"material": "amorphous Hf₅₅Si₃₄Al₁₁ oxide", "nominal_atomic_percent": {"Al": 3.74, "Hf": 18.68, "O": 66.04, "Si": 11.54}, "how_its_cells_were_made": "The learned potential PET-MAD-S 1.6 cooled 6 melts of about 102 atoms (starting temperature 3900 to 4500 K) at 86 to 98 K/ps, with its pressure corrected to DFT's, to 45% of their starting temperature, and then to 300 K in a few ps. VASP, in r²SCAN+rVV10 without spin, then relaxed each glass's atoms and volume at 0 K. Springs kept the hot anions from pairing. So fast a quench leaves more disorder than a real glass has, and the composition may really crystallise or unmix.", "cell": "Number 2 of 6. One cell's values scatter about the glass's.", "atoms_in_the_cell": {"Al": 4, "Hf": 19, "O": 66, "Si": 11}, "structure": {"method": "A learned potential's quench, last relaxed in r²SCAN+rVV10 by our DFT code.", "cubic_cell_side_angstrom": 10.923, "positions_angstrom": {"Al": [[4.99, 10.35, 9.32], [0.14, 7.81, 3.44], [5.39, 8.39, 4.08], [1.88, 7.37, 5.47]], "Hf": [[10.26, 6.94, 0.6], [5.65, 7.71, 6.86], [4.18, 2.24, 6.06], [2.17, 1.67, 3.2], [4.66, 4.54, 9.14], [0.99, 1.16, 6.67], [1.64, 4.89, 7.15], [7.93, 6.0, 8.51], [10.81, 8.48, 7.78], [8.19, 1.86, 5.06], [1.79, 0.08, 9.93], [1.12, 3.73, 10.12], [7.46, 5.23, 0.68], [10.49, 10.56, 2.07], [1.74, 5.43, 1.99], [9.59, 2.88, 8.26], [6.87, 9.07, 1.24], [9.43, 6.17, 5.97], [2.69, 8.88, 2.1]], "O": [[10.67, 8.25, 9.95], [0.15, 4.52, 5.7], [2.32, 9.75, 0.37], [4.53, 9.05, 2.75], [7.75, 2.41, 8.68], [6.63, 4.87, 9.72], [8.93, 4.07, 1.36], [10.15, 2.83, 10.39], [2.64, 4.38, 8.89], [5.05, 6.77, 4.88], [2.8, 6.96, 1.59], [0.18, 4.31, 8.41], [2.06, 1.99, 10.8], [2.62, 4.11, 0.77], [1.22, 3.75, 3.28], [0.21, 10.2, 6.2], [1.74, 9.58, 8.3], [6.45, 7.52, 8.81], [9.42, 3.24, 4.21], [6.66, 5.39, 2.53], [6.34, 7.1, 0.51], [2.96, 0.31, 6.79], [10.21, 9.34, 3.85], [8.52, 6.22, 4.28], [0.1, 8.58, 1.69], [0.03, 6.27, 2.51], [4.31, 6.44, 9.85], [8.73, 0.02, 5.12], [0.71, 1.92, 4.77], [1.34, 6.89, 7.25], [4.67, 3.96, 5.16], [10.56, 10.7, 0.01], [5.32, 9.1, 10.55], [3.62, 0.42, 9.51], [4.67, 3.15, 10.6], [5.12, 2.83, 7.96], [8.53, 6.9, 1.73], [6.14, 10.92, 1.35], [7.23, 1.62, 3.35], [3.53, 1.35, 4.48], [6.87, 8.05, 3.14], [0.62, 5.42, 0.22], [9.69, 6.82, 7.95], [9.67, 10.02, 8.54], [5.88, 9.11, 5.57], [8.85, 6.04, 10.33], [2.38, 2.94, 6.59], [6.53, 1.8, 6.29], [7.36, 6.67, 6.65], [8.35, 9.12, 10.81], [2.7, 5.72, 5.34], [10.43, 1.73, 1.91], [4.45, 9.21, 8.03], [8.04, 1.73, 0.78], [6.2, 0.36, 8.56], [8.7, 4.51, 7.31], [3.03, 8.56, 6.1], [3.66, 1.99, 1.94], [0.69, 1.6, 8.57], [1.87, 8.1, 3.79], [9.32, 8.49, 6.23], [9.84, 1.89, 6.61], [1.51, 10.79, 2.74], [8.41, 10.45, 2.18], [4.61, 5.72, 7.16], [0.12, 7.07, 5.08]], "Si": [[9.42, 2.59, 0.94], [9.69, 9.61, 10.08], [9.77, 9.76, 5.36], [0.07, 3.43, 4.46], [5.46, 7.5, 10.13], [7.38, 0.82, 1.96], [7.6, 6.58, 3.05], [6.45, 1.82, 7.97], [3.43, 2.69, 0.55], [3.05, 9.66, 7.26], [4.31, 5.47, 5.55]]}}, "density": {"method": "The volume that VASP's r²SCAN+rVV10 gave after the learned potential's quench.", "known_error": "It was 4% from the measured density (root mean square) in 45 oxide glasses and dense films.", "g_per_cm3": 6.2}, "thermal_conductivity": {"method": "Calculated by the harmonic theory of Allen and Feldman, in r²SCAN+rVV10 without spin, by our plane-wave PAW DFT code. That relaxed the cell's atoms again at its volume, to 0.003 eV/Å, and found its force constants by perturbation theory, at 500 eV and Γ. They were interpolated to 4×4×4 wavevectors, with the long-ranged forces of the Born charges. A mode's diffusivity sums its couplings to the others by the heat flux, and we gave that sum's delta function a Gaussian's standard deviation of 1.3 meV, which is four spacings of the lower half of the modes. The modes have Bose–Einstein statistics, and the structure is frozen at every temperature. Anharmonicity, the long free paths of sound waves, any electrons' heat and a film's interfaces are left out.", "known_error": "It usually reads low, and it failed its check on films. For about 55 bulk oxide glasses at room temperature, it gave a median 0.8 of the measured value, and 0.65 to 1.1 for eight in ten. About a quarter of those were measured as diffusivities, which we multiplied by our own heat capacities. For 19 oxide and nitride films the median was 0.8 too, but that range was 0.5 to 1.6, and it predicted the changes between one laboratory's films no better than assuming none. In–Zn and In–Ga–Zn oxides read 0.45 to 0.75, and no oxide of Hf or Zr could be checked. Other temperatures are nearly unchecked, and the cold values can be much lower still, as Si₃N₄'s was at 100 K.", "at_300_k_w_per_m_k": 0.61, "along_x_y_and_z_at_300_k_w_per_m_k": [0.565, 0.597, 0.669], "by_temperature_w_per_m_k": {"100 K": 0.314, "150 K": 0.422, "200 K": 0.502, "250 K": 0.564, "300 K": 0.61, "400 K": 0.673, "500 K": 0.711, "600 K": 0.735}}, "dielectric_response": {"method": "Perturbation theory in r²SCAN+rVV10 by our DFT code, on a shifted 2×2×2 mesh, with the ions' part from the harmonic modes at Γ. One soft mode can dominate that part in a cell.", "known_error": "These weren't themselves checked against measurements. In 356 oxide cells both constants were a median 2% above those of a method in VASP, whose static constant erred by about 25% against measured oxides. That one was 1.6 to 1.8 times too high for five of nine films with much La or Zr, and only 0.4 to 0.6 of the four highest measured constants, those of Nb₂O₅, SrTa₂O₆, LaLuO₃ and a bismuth borate.", "electronic_dielectric_constant": 3.33, "static_dielectric_constant": 11.0, "mean_born_charges_e": {"Al": 2.89, "Hf": 4.68, "O": -2.08, "Si": 3.36}}, "run_times": ["r²SCAN+rVV10 relaxation, perturbation theory with a field and Allen–Feldman sums in our DFT code (100 atoms): 614 s on 16 vCPUs (AMD EPYC)."]}